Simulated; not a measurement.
{"formula": "Cr3C2", "space_group": "Pnma", "property": "relaxed structure and ground state", "method": {"name": "RPBE", "program": "dft", "in_general": "The crystal is relaxed with density functional theory in a plane-wave PAW code, using RPBE, a GGA functional, with spin. DFT starts from a learned potential's guess (PET-MAD or PET-OMat) where that lies near the starting structure, and from the starting structure too where the guess goes far. A few collinear magnetic orders are tried wherever a moment survives, and the relaxation keeps the starting symmetry unless such an order lowers it. All this is at 0 K, for perfectly ordered crystals, without zero-point energy, spin–orbit coupling, a Hubbard U or long-range dispersion forces."}, "structure": {"cell": {"a": 5.512, "b": 2.803, "c": 11.53}, "sites": [["Cr", "4c", 0.017, 0.25, 0.0966], ["Cr", "4c", 0.186, 0.25, 0.7263], ["Cr", "4c", 0.3674, 0.25, 0.9315], ["C", "4c", 0.0995, 0.25, 0.2972], ["C", "4c", 0.2375, 0.25, 0.5485]], "relaxed_in": "RPBE", "starting_structure": "a measured one from the Crystallography Open Database", "before_relaxation": {"space_group": "Pnma", "cell": {"a": 5.533, "b": 2.829, "c": 11.472}, "sites": [["Cr", "4c", 0.0163, 0.25, 0.0983], ["Cr", "4c", 0.1808, 0.25, 0.7265], ["Cr", "4c", 0.3691, 0.25, 0.9313], ["C", "4c", 0.0993, 0.25, 0.2939], ["C", "4c", 0.2404, 0.25, 0.5469]]}}, "values": {"volume_Å3_per_atom": 8.91, "density_g_per_cm3": 6.71, "formation_energy_eV_per_atom": -0.062, "band_gap_eV": 0.0, "magnetic_order": "none"}, "measured": ["Measured at an unlisted temperature: a = 5.533 Å, b = 2.829 Å and c = 11.472 Å (Acta Chemica Scandinavica, 1969; COD 9009906). The relaxed volume is 0.8% smaller. In the measured cell, the relaxed fractional coordinates put every atom within 0.04 Å of its measured place."], "notes_on_the_results": {"notes": ["Relaxed Cr₃C₂: space group Pnma, 20 atoms in the primitive cell, 8.91 Å³ per atom, 6.71 g/cm³", "Neighbours: Cr1 has 5 C (2 at 2.03 and 3 at 2.27 to 2.61 Å, the nearest two 88° apart) and 11 Cr at 2.56 to 2.80 Å. Cr2 has 5 C (2 at 2.01, 1 at 2.07 and 2 at 2.12 Å) and 10 Cr at 2.53 to 2.81 Å. Cr3 has 5 C (2 at 2.03, 1 at 2.05 and 2 at 2.10 Å) and 9 Cr at 2.53 to 2.80 Å. C1 has 8 Cr at 2.01 to 2.61 Å. C2 has 7 Cr at 2.03 to 2.27 Å.", "Formation energy: −0.062 eV per atom, from antiferromagnetic bcc Cr (space group Im-3m) and graphite (space group P6_3/mmc).", "Magnetism: no moments. No lower state came from starting with parallel or opposed spins.", "Band gap (RPBE): none, so it is a metal. The density of states at the Fermi level, averaged over about 0.1 eV, is 0.79 per eV per atom."]}, "run_times": {"this_calculation": ["RPBE single point, 23 runs (20 atoms): from 18 s (200 k-points, light settings) to 8.7 min (180 k-points, spin-polarised, light settings) on 4 vCPUs (Intel Xeon), summing to 81 min.", "RPBE single point, 11 runs (spin-polarised, light settings): from 18 s (20 atoms, 144 k-points) to 3.7 min (40 atoms, 108 k-points) on 16 vCPUs, summing to 16 min.", "RPBE relaxation, 5 runs (20 atoms): from 20 s (252 k-points, 6 steps) to 11 min (200 k-points, spin-polarised, 10 steps) on 16 vCPUs, summing to 29 min.", "RPBE single point with band energies (20 atoms, 252 k-points, bands at 233 k-points): 10 s on 16 vCPUs (AMD EPYC).", "Together these used 17 vCPU-hours."]}}